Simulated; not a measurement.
{"formula": "Ca4Al6O13", "space_group": "I-43m", "property": "point defect", "of": {"defect": "F on O's site", "site": ["O", "2a", 0, 0, 0]}, "method": {"name": "HSE06 supercell at one k-point, with the atoms held where r²SCAN left them after a search in PBEsol, and corrected for its size", "program": "VASP 6.6.1, with our DFT code for the band gap and the permittivities, and pydefect 0.10.1 for the correction", "known_error": "Twenty donors' levels were 0.13 eV from measured ones on average, but the eight deeper than 0.1 eV were 0.3 off and the worst 1.2."}, "notes": ["Only the nearest neighbours are listed, so longer bonds may be left out.", "The remaining notes are on the crystal's structure and ground state.", "The gap in r²SCAN is typically 20 to 30% too narrow, by our tests."], "caution": "Some of these results are doubtful; see the notes after them.", "values": {"host_band_gap_eV": 5.56, "stable_charges": null, "transition_levels": [{"charges": "+1/0", "above_valence_band_eV": null, "below_conduction_band_eV": null}, {"charges": "0/-1", "above_valence_band_eV": null, "below_conduction_band_eV": null}]}, "structure": {"cell": {"a": 8.795}, "sites": [["Ca", "8c", 0.1538, 0.1538, 0.1538], ["Al", "12d", 0.25, 0.5, 0], ["O", "2a", 0, 0, 0], ["O", "24g", 0.1397, 0.1397, 0.4101]], "relaxed_in": "r²SCAN", "starting_structure": "a calculated one from the Materials Project"}, "ground_state": {"method": "r²SCAN", "program": "our DFT code", "energy_above_hull_meV_per_atom": 38, "magnetic_order": "none"}, "notes_on_the_results": {"notes": ["Charges from +1 to −1 were calculated, in a supercell of 92 atoms whose images lie 12.4 Å apart. There, at one mean-value k-point, away from Γ, VASP relaxed ten defect structures with PBEsol, and then, with r²SCAN, the best at each charge that the defect held. A relaxation stops, often at its first step in the second functional, once it is predicted to gain under 4 meV more in the first or 8 meV in the second, and that gain is counted. One that runs out of steps may have up to 50 meV left. The size correction (after Kumagai and Oba) uses a static permittivity of 6.4. Of two sites it is on the one that is lowest at a charge of +1, by 1.06 eV in PBEsol. Its other charges were started only there, and on another site its levels may differ.", "VASP then ran HSE06 on four of the defect's structures and on the perfect cell, with the atoms held. Those are the states that were stable in r²SCAN or might become so, and the hybrid hasn't tested any other charge. The valence-band top is the perfect cell's highest level, moved by r²SCAN's step from its k-point to the true top, and the gap of 5.6 eV is HSE06's by our DFT code.", "As the Fermi level rises through the gap, the defect's charge seems to go from +1 to 0, then −1. (+1/0) isn't settled: at a charge of 0, the study in r²SCAN, with self-interaction taken out, traps its electron, and the hybrid binds it less than that study does, and by under 0.6 eV if at all, on a structure from that study. Whatever that state's energy, the charges +1 and −1 cross 5.19 eV above the valence-band top and 0.38 eV below the conduction-band bottom, so the donor level is at least that deep. (0/−1) isn't settled: at a charge of 0, the study in r²SCAN, with self-interaction taken out, traps its electron, and the hybrid binds it less than that study does, and by under 0.6 eV if at all, on a structure from that study. The charge of −1 may not be stable at all, since the state at a charge of 0 may lie lower.", "Counting from the valence-band top, the study from r²SCAN's energies, in the same gap, has (+1/0) at 4.49 eV. That study's energy at a charge of 0 isn't plain r²SCAN's, whose self-interaction tends to spread a carrier. The trapped electron's energy is taken from its orbital, as calculated in the same structure without that carrier. Not all of that study's levels are settled.", "At a charge of +1, it has 4 Ca at 2.51 Å, where O had 4 Ca at 2.34 Å. At a charge of −1, it has 3 Ca at 2.32 Å, where O had 4 Ca at 2.34 Å (of which 1 Ca is now 4.23 Å away), and lies 1.7 Å off the site.", "With self-interaction taken out, the study in r²SCAN traps an electron 1.07 eV from the conduction-band bottom, at a charge of 0. Methods can differ by half an eV or more on such a carrier, even on one structure.", "These further numbers aren't settled. A state at a charge of 0 isn't counted, since a carrier is bound less than in r²SCAN with its self-interaction taken out. If it is counted, then by HSE06's own states, at +1, 0 and −1, (+1/0) lies 0.58 eV below the conduction-band bottom, and (0/−1) lies 0.17 eV below the conduction-band bottom.", "No starting structure put a second electron into the first one's distortion, so a state with two may lie lower than any here, which would deepen its level or add one.", "HSE06 often makes so wide a gap too narrow, by a few tenths of an eV or, in the widest, by over 2 eV, so levels may lie further from one edge or both than is given, and one just inside the true gap may be missed.", "The remaining notes are on the crystal's structure and ground state.", "Learned potentials relaxed some other structures of this formula and put them higher, and DFT didn't calculate them, so one may still be lower."]}, "run_times": {"this_property": ["Our DFT code, r²SCAN single point (23 atoms, 3×3×3 k-mesh): 8 s on 4 vCPUs (AMD EPYC).", "Our DFT code, HSE06 single point with band energies (23 atoms, 3×3×3 k-mesh, bands at 1 k-point): 30 s on 16 vCPUs (AMD EPYC).", "Our DFT code, r²SCAN single point with band energies (23 atoms, 4×4×4 k-mesh, bands at 4 k-points): 10 s on 4 vCPUs (AMD EPYC).", "Our DFT code, r²SCAN DFPT Γ-point phonons, permittivity and Born charges with their ground state (23 atoms, 3×3×3 k-mesh, further k-points of its own for the field's response): 35 s on 16 vCPUs (AMD EPYC).", "pydefect, finite-size charge corrections, 14 runs: 2 to 4 s each on 4 vCPUs (AMD EPYC), summing to 31 s.", "Its runs, timed or not, include those on the perfect crystal, and the semilocal search for the defect's structures."]}}